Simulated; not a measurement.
{"formula": "Co3GeSi2", "space_group": "P6/mmm", "property": "optical response and colour of a metal", "method": {"name": "r²SCAN", "program": "dft", "known_error": "In our tests on 21 metals, its reflectance near 633 nm missed the measured one by 4 percentage points in the median, but by 19 to 28 in copper, TiN and AuAl₂, and in an earlier test by 38 in VN."}, "notes": ["The spectrum is that of independent particles, without local fields or spin–orbit coupling. The free electrons' damping isn't calculated, but taken as 0.1 eV. The transitions between bands are smeared by 0.1 eV, and their lifetimes, which would smooth peaks and dips, are left out.", "A reflectance is a flat surface's at normal incidence, and the colour is that of its mirror reflection in daylight. They and ε are means over polarisations. The film is free-standing and has that mean ε, and the sunlight is AM1.5G. The sphere is far smaller than the wavelength, and a value for a range is a mean over photon energy. The dip is the lowest clear local minimum from 390 to 750 nm, and its place is only rough.", "The lowest plasmon is taken as the first energy at which ε₁ rises through zero with an ε₂ under 2, or under 5 if that zero is sharp. The strongest peak of energy loss can lie far higher. Over 8 eV ε₁ often grazes zero, so the plasmon can be many eV wide, and another zero could have counted. Its energy hasn't been tested against measurement.", "The remaining notes are on the crystal's structure and ground state.", "r²SCAN puts the magnetic metals Cr, Fe and Co too low in energy beside many of their compounds, so one that has been made can seem unstable, most of all where that element is among its competing phases."], "caution": "Some of these results are doubtful; see the notes after them.", "structure": {"cell": {"a": 4.863, "c": 3.689}, "sites": [["Co", "3f", 0.5, 0, 0], ["Ge", "1a", 0, 0, 0], ["Si", "2d", "1/3", "2/3", 0.5]], "relaxed_in": "r²SCAN", "starting_structure": "a calculated one from the Alexandria database"}, "values": {"unscreened_plasma_energy_of_free_electrons_eV": 5.26, "least_unscreened_plasma_energy_over_polarisations_eV": 2.38, "polarisation_of_plasmon_and_onset": "along c", "lowest_plasmon_eV": 21.05, "interband_onset_eV": null, "reflectance_percent": {"450 nm": 33, "550 nm": 56, "633 nm": 63, "650 nm": 63}, "permittivity_at_633_nm": {"ε1": -2.7, "ε2": 20}, "dip_in_reflectance": {"wavelength_nm": 440, "reflectance_percent": 33}, "interband_ε2": {"0.5 eV": 12, "0.75 eV": 12, "1 eV": 15, "1.25 eV": 13, "1.5 eV": 28, "2 eV": 19, "3 eV": 8.0, "5 eV": 10}, "plasmonic_quality_−ε1/ε2_at_633_nm": 0.14, "colour_CIELAB": {"L*": 79, "a*": 1, "b*": 22, "C*": 22}, "sunlight_absorbed_by_an_opaque_piece_percent": 43, "daylight_through_a_10_nm_film_percent": 35, "width_of_hyperbolic_range_eV": 0.79, "absorption_of_a_small_sphere_in_water_um2_per_um3": {"400 to 700 nm": 20, "700 to 1350 nm": 2.7}, "mean_interband_ε2_from_800_to_2500_nm": 15}, "ground_state": {"method": "r²SCAN", "program": "dft", "energy_above_hull_meV_per_atom": 99, "magnetic_order": "none"}, "notes_on_the_results": {"notes": ["The free electrons' plasma energy is 5.26 eV (2.4 across c and 8.5 along c). The plasmon is given for light polarised along c, where the crystal conducts best. That polarisation's ε₁ first rises through zero at 3.27 eV, but with an ε₂ of 5.1 that is too damped to count as a plasmon. The lowest zero that is sharp, or has little loss, is the plasmon at 21.05 eV.", "Up to 8 eV, the mean ε₂ of the transitions between bands has local peaks of 27 at 1.6 eV and 16 at 4.4 eV. For light polarised along c, the ε₂ of the transitions between bands is already over 1 at 0.3 eV, the lowest energy that is looked at, so no onset is given. A clear window, in which it stays under 1 just above the plasmon, is looked for only where the plasmon lies under 5 eV.", "At 633 nm, by axis, ε is 2.4 + 26i across c and −13 + 7.7i along c. Depending on the polarisation, it reflects 56% across c and 77% along c, a contrast of 21 points.", "Between 0.5 and 5 eV, a small sphere of it in water absorbs with its most prominent peak at 2.60 eV, where its cross-section for each volume is 31 μm² per μm³ and ε is −3.9 + 5.6i for the polarisation that absorbs most. By 5 eV that cross-section has risen further, to 41. The sphere's plasmon needs ε₁ near −3.5 and a small ε₂.", "From 0.63 eV to 1.42 eV the crystal is hyperbolic: ε₁ is negative for one polarisation and positive for another, and in both larger in size than ε₂. The loss matters least at 1.24 eV, where ε is 26 + 12i across c and −37 + 18i along c. Its lower end is set by the positive ε₁, and just beyond it ε is 12 + 13i across c. Its upper end is set by the positive ε₁, and just beyond it ε is 30 + 31i across c.", "Its free electrons move almost only along one direction. Such a metal often opens a gap by a Peierls distortion, which needs a larger cell or less symmetry than the relaxation allows."]}, "run_times": {"this_property": ["r²SCAN single point with independent-particle optics (6 atoms, 972 k-points, 40 empty bands): 6.2 min on 4 vCPUs (AMD EPYC)."]}}